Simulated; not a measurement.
{"fragment": "H2", "formula": "H2", "covered_by": "I*, 5 in the cell, or 4.9 a nm²", "face": "IrAl(110)", "about": "Part of a network of reactions for the thermal atomic layer deposition of IrAl on itself. The slab was cut from the crystal at rev-vdW-DF2's lattice (a = 3.006 Å), and is 6.5 Å thick, with its lowest 50% of atoms held and Al and Ir outermost. In rev-vdW-DF2 it had the lowest surface energy, by only 1 to 3%, of 8 endings of 5 low-index faces that aren't polar, each in its smallest cell, at chemical potentials midway between those of the film's equilibria with its two neighbouring solids. In rev-vdW-DF2's tests of this slab with Cl, CO and an adatom, a finer k-mesh than the energies' moved an energy of adsorption by up to 0.04 eV (2.2%), a wider cell (where the site was the same) by 0.02 eV (1.0%), and more held layers by 0.08 eV (4.1%), where the percentages are of those energies' mean size.", "method": "Plane-wave PAW DFT in our DFT code. rev-vdW-DF2 made the structures and vibrations, from starts that learned potentials proposed, and r²SCAN+rVV10, optB88-vdW and RPBE are single points on those structures. optB88-vdW is close kin to rev-vdW-DF2, so their agreement shows little. RPBE has no dispersion, so it binds large fragments too weakly, to the slab and to each other. A star marks what is adsorbed. Energies are electronic, with no zero-point energy unless they say so. PET-MAD ran with D3 dispersion. The slab is Al32Ir32, with its lowest 32 atoms held, in a cell of 1.02 nm² by 25 Å, with a dipole correction. Its k-mesh is 2×2 shifted for structures and 3×3 for energies, which are extrapolated from a Gaussian smearing of 0.2 eV. Each energy had a search for lower electronic states. rev-vdW-DF2's also tested for a magnet, and the other methods have spin only where it found one. In a bond or a structure the slab's atoms are marked (s) and the layer's (l), and z is from the slab's highest atom under the layer alone. Atoms count as bonded within 1.22 times the sum of their covalent radii plus 0.1 Å, and hollows of different stacking aren't told apart. Wavenumbers are with the slab held still, so by the reduced mass the stretch of a bond to one of its atoms is too low, by up to about half where that atom is much the lighter. The layer is held still too, so the stretch of a heavy atom's bond to one of its light atoms can be several times too low. The layer's copies are spectators, and whatever the equation names is added to them. Every structure has that same count, which stay whole on the slab but are arranged anew, and its energy is taken against the layer alone, as its own search arranged it, which needn't be the lowest way. What is added can squeeze the spectators into the rest of a small cell, which can cost more than on a wide face at this coverage. Only a metal atom that is added, bare or in a complex, may bond to spectators, and not if one of its ligands is their like. Any other bond to one counts as another species, and so as another step. Whether such a layer would form, or last at a process's temperature, isn't tested here.", "the_layer_alone_in_rev-vdW-DF2": {"copies_by_their_bonds": {"I to 1 Al and 2 Ir": 3, "I to 1 Al and 1 Ir": 2}}, "known_errors": ["Against 9 binding energies of H, O and small molecules on Ru, Rh and Ir, derived from measurements, the mean absolute error was 0.33 eV (29% of the mean size) in rev-vdW-DF2, 0.49 (43%) in r²SCAN+rVV10, 0.33 (29%) in optB88-vdW and 0.29 (25%) in RPBE. In rev-vdW-DF2, all of them were too strong. RPBE's error is mostly that of NH₃ and two alkanes, which it binds too weakly or not at all. In rev-vdW-DF2, 7 differences between them of over 0.2 eV (0.61 on average) were 25% off, and 100% had the right sign. So rev-vdW-DF2 missed our pass mark (0.2 eV and 25%, with differences under 50% off and 85% right in sign). Trends between faces are barely tested. No measured case had a halogen, a precursor or a large ligand, or was on Mo or a compound.", "That check is of clean faces. Among spectators only two values were checked, water's binding among O on Ru and CO's barrier to burning among O on Rh (with 0.44 of a layer, against the measured 0.5), and the mean absolute error was 0.18 eV (20% of the mean size) in rev-vdW-DF2, 0.33 (37%) in r²SCAN+rVV10, 0.18 (21%) in optB88-vdW and 0.27 (30%) in RPBE. These are too few for a pass.", "A lower arrangement may exist. A fragment that is no step's reactant has seldom had such a start.", "Of 161 random states and tops on covered faces, a search twice as long from another seed found one lower by over 0.1 eV for 29 (18%), by 1.12 eV at most, and only a higher one for 25. It found one for 1 of the 2 that had none.", "In 14 random cases with no spin in the narrower cells, VASP's r²SCAN+rVV10 gave the saddles' heights over their two ends within 0.008 eV of this program's on average (1.0% of their mean size), and 0.04 eV at worst."], "search": "The learned potential PET-MAD relaxed 56 starts, and then 32 changes to the lowest. The starts brought the free molecule down onto the layer or into a hole in it, or took its poses from the clean face, so a lower form may lie behind a barrier. Some were set aside, as it broke up (8 starts); it left the surface (4 starts). Another learned potential relaxed the lowest again. DFT relaxed 5 of the proposed structures.", "reaction": "H2(g) → H2*", "its_energy_eV": {"covered": {"rev-vdW-DF2": -0.07, "r²SCAN+rVV10": -0.07, "optB88-vdW": -0.09, "RPBE": 0.04, "range": "0.13 eV, of values near zero (0.02 eV without RPBE)", "signs": "differ, but only by RPBE's"}, "clean": {"rev-vdW-DF2": -0.04, "r²SCAN+rVV10": -0.04, "optB88-vdW": -0.06, "RPBE": 0.01}}, "rise_from_the_clean_face_eV": {"rev-vdW-DF2": -0.03, "r²SCAN+rVV10": -0.03, "optB88-vdW": -0.03, "RPBE": 0.04, "range": "0.07 eV, of values near zero (0.00 eV without RPBE)", "signs": "too near zero to tell"}, "in_rev-vdW-DF2": {"bonded": "it lies clear of the slab", "bonded_on_the_clean_face": "no bond to the slab", "bonds_to_the_slab_Å": "none, and the nearest contact is 3.71 Å", "own_bonds_Å": {"H1–H2": 0.75}, "bader_charge_e": -0.02, "bader_charges_e": {"H1": -0.02, "H2": -0.0}, "work_function_eV": {"the_layer_alone": 4.8, "with_it": 4.8}, "wavenumbers_cm-1": "121 142 157 170 210 4250", "to_the_nearest_spectators_Å": ["H2–I(l) 3.30", "H1–I(l) 3.45", "H1–I(l) 3.72"], "structure_Å": "H1 0.00 0.00 3.71; H2 -0.48 0.57 3.59; I(l) -2.23 3.08 2.34; I(l) -0.74 -2.97 2.12; I(l) 2.72 1.99 2.14"}, "doubts": ["Some of these results are doubtful; see the notes after them."], "notes_on_the_results": {"doubts": ["On PET-MAD 8 of 56 starts of H2* broke up, so it may split where it reaches the slab, as most of those starts put it in a ready hole in the layer. Its state is only the lowest that stayed whole.", "On PET-MAD 17 of 40 starts of H2* on the clean face broke up, so it may split as it lands. Its state is only the lowest that stayed whole."]}, "run_times": ["a search for a fragment's layers with the learned potential PET-MAD (74 atoms): 1,020 s on 16 vCPUs (AMD EPYC).", "anneals by molecular dynamics, and relaxations with a learned potential, and not DFT (69 atoms): 111 s on one shared H100.", "relaxations with a learned potential, and not DFT, 2 runs (69 to 71 atoms): 1 s each on one shared H100.", "rev-vdW-DF2 relaxation of a slab in our DFT code, 9 runs (69 to 71 atoms): 52 to 400 s each on 16 vCPUs (AMD EPYC, Intel Xeon).", "rev-vdW-DF2 single point on a slab in our DFT code, with a search for lower electronic states, 4 runs (69 to 71 atoms): 26 to 551 s each on 16 vCPUs (AMD EPYC, Intel Xeon).", "a search for a fragment's poses with the learned potential PET-MAD (66 atoms): 129 s on 16 vCPUs (AMD EPYC).", "a search for a fragment's poses among spectators with the learned potential PET-MAD (71 atoms): 144 s on 16 vCPUs (Intel Xeon).", "r²SCAN+rVV10 single point on a slab in our DFT code, with a search for lower electronic states, 2 runs (69 to 71 atoms): 90 to 95 s each on 16 vCPUs (AMD EPYC).", "optB88-vdW single point on a slab in our DFT code, with a search for lower electronic states, 2 runs (69 to 71 atoms): 28 to 63 s each on 16 vCPUs (AMD EPYC).", "RPBE single point on a slab in our DFT code, with a search for lower electronic states, 2 runs (69 to 71 atoms): 26 to 87 s each on 16 vCPUs (AMD EPYC, Intel Xeon).", "rev-vdW-DF2 force constants of an adsorbate by finite differences in our DFT code (71 atoms): 183 s on 16 vCPUs (Intel Xeon)."]}